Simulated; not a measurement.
{"formula": "Co5Pt4", "space_group": "I4/mmm", "property": "magnetocrystalline anisotropy and orbital moments", "method": {"name": "r²SCAN with spin–orbit coupling, in the projected form, by second variation, summed by tetrahedra, without the spins' canting", "program": "dft", "known_error": "On 20 ferromagnetic metals in our tests, given their measured structures and orders, it had the measured easy direction for 16 and the anisotropy constant within a factor of two for 10, but another order can reverse its sign. r²SCAN has no unique form for spins that can tilt. On 60 random magnets with small cells, in the DFT code but with smearing, older PAW data and coarser k-meshes, the spin–orbit part in its multicollinear form, which we trust less, differed from the projected form's by a median of 21%, and had the other sign for 6."}, "notes": ["The anisotropy field is 2K/M, the magnetic hardness is √(K/μ₀M²), and the bound on the energy product is for a coercivity as large as that field.", "With so heavy an element, second variation can be a third off a self-consistent result.", "The anisotropy is for 0 K, and includes the dipolar energy. We haven't tested the orbital moments against measurements.", "An element's sites are numbered as they come in the structure.", "The remaining notes are on the crystal's structure and ground state.", "r²SCAN puts the magnetic metals Cr, Fe and Co too low in energy beside many of their compounds, so one that has been made can seem unstable, most of all where that element is among its competing phases.", "r²SCAN can give a metal moments that are too large, or that the real one lacks, and can choose the wrong order."], "values": {"anisotropy_constant_MJ_per_m3": 7.73, "anisotropy_energy_meV_per_magnetic_atom": 1.1, "easy_axis": "c", "direction_is_clear_of_the_k_point_error": true, "anisotropy_field_T": 17, "magnetic_hardness_parameter": 2.71, "bound_on_the_energy_product_kJ_per_m3": 263, "spin_magnetisation_T": 1.15, "orbital_moments_μB": {"spins along c": {"Co1": 0.024, "Co2": 0.076, "Pt": 0.092}, "spins along a": {"Co1": 0.071, "Co2": 0.053, "Pt": 0.09}}}, "structure": {"cell": {"a": 7.86, "c": 3.794}, "sites": [["Co", "2a", 0, 0, 0], ["Co", "8h", 0.3431, 0.3431, 0], ["Pt", "8i", 0.3201, 0, 0]], "relaxed_in": "r²SCAN", "starting_structure": "a calculated one from the Alexandria database"}, "ground_state": {"method": "r²SCAN", "program": "dft", "energy_above_hull_meV_per_atom": 22, "magnetic_order": "ferromagnetic"}, "notes_on_the_results": {"notes": ["Spin–orbit coupling is added to the collinear state by second variation. In r²SCAN the spin moments within atomic spheres are Co1 2.14, Co2 2.17, Pt 0.34 μB. The magnetic atoms are taken to be those of Co1 and Co2.", "The easy axis is c. Spins at right angles to it, along a, cost 1.13 meV per magnetic atom more, so K = 7.73 MJ/m³, to within about 0.21 from the k-points and how they are summed.", "In meV per magnetic atom, the energy along a less that along c is made of +1.12 from spin–orbit coupling in second variation with smearing, +0.00 from removing the smearing and +0.01 from the dipolar fields between the atoms (without a sample's shape). Half the change in each element's spin–orbit energy is Co +0.09, Pt +0.95. That splits what two elements cause together equally between them, and would add up to the first part if second order were exact.", "Orbital moments are means over a site's atoms, projected on orthogonalised (Löwdin) atomic orbitals, in second variation, and positive where parallel to the atom's spin.", "The dipolar part is summed over the spin density of the run without spin–orbit coupling. It leaves out each atom's field on itself, taking an atom to be all the points that lie nearest to it.", "In its projected form, r²SCAN sees the spin density only along the direction that is being tested, so a tilt of the spins away from that direction has no exchange field. Symmetry lets the spins cant when they lie along some of these directions. The projected form leaves out the energy of that canting, which can exceed the whole anisotropy, and reverse its sign.", "The finest k-mesh has 9,720 points. The directions' energies are summed on it by tetrahedra, which have no smearing but converge more slowly with the k-mesh. The density, the spin and orbital moments and the elements' shares have a Gaussian smearing of 0.1 eV. The PAW data and the cutoff, of 627 eV, are the defaults of the DFT code."]}, "run_times": {"this_property": ["r²SCAN single point (9 atoms, 360 k-points, spin-polarised): 41 s on 4 vCPUs (Intel Xeon).", "NumPy and SciPy, dipolar sum over the spin density: 7 s on 4 vCPUs (Intel Xeon).", "r²SCAN single point with force-theorem magnetic anisotropy, continued from the converged state, 2 runs (9 atoms, 360 k-points, spin-polarised): 7.8 min (2,880-point k-mesh for the non-self-consistent bands) and 22 min (9,720-point k-mesh for the non-self-consistent bands) on 4 vCPUs (Intel Xeon).", "Together these used 2.1 vCPU-hours."]}}